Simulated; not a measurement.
{"formula": "EuSe", "space_group": "Fm-3m", "property": "an insulator's band gap by Slater's half-occupation idea, a semilocal stand-in for GW", "method": {"name": "the DFT-1/2 method, starting from the crystal as relaxed in r²SCAN+rVV10", "program": "VASP 6.6.1; Quantum ESPRESSO 7.5 for the free atoms' tabulated potentials", "run_in": "PBEsol-1/2", "in_general": "Ferreira, Marques and Teles's method (2008) adds to PBEsol the change in an atom's potential on losing half an electron, cut off to give the widest gap. It is self-consistent, without spin–orbit coupling. Against Tran and Blaha's measured gaps (2017), ours average 0.3 eV too wide for 32 semiconductors (at worst 1.0), and too narrow for five wide-gap oxides (0.5), seven wide-gap halides (1.0), and copper(I) oxide and halides (0.9). Quantum ESPRESSO's atomic code gives that change in the potential, and VASP the levels. Our own scripts trim the change, add it to the PAW data, choose the shells and radii, and find the band edges.", "caveats": ["The method is poor for magnets. In our tests the gaps of Fe₂O₃, MnO and NiO lay 0.6, 1.6 and 3.3 eV under the measured ones, Cr₂O₃'s wasn't widened, and CoO's and EuO's stayed closed. Both spins have the same correction here, but Doumont, Tran and Blaha (2019) did little better on the first five with one that depends on the spin. It can also err the other way: ferromagnetic GdN got a least direct gap of 1.9 eV, for a measured optical gap of 0.9 (Trodahl et al., 2007).", "The ground state's runs didn't search the filling of the open d or f shell, so a state of lower energy, perhaps with a gap, may have been missed.", "Its base functional and its rule for d shells were kept here partly because the alternatives overshot measured gaps further, and this crystal may have been among those compared."]}, "notes": ["The method is poor for magnets. In our tests the gaps of Fe₂O₃, MnO and NiO lay 0.6, 1.6 and 3.3 eV under the measured ones, Cr₂O₃'s wasn't widened, and CoO's and EuO's stayed closed. Both spins have the same correction here, but Doumont, Tran and Blaha (2019) did little better on the first five with one that depends on the spin. It can also err the other way: ferromagnetic GdN got a least direct gap of 1.9 eV, for a measured optical gap of 0.9 (Trodahl et al., 2007)."], "caution": "Some of these results are doubtful; see the notes after them.", "structure": {"cell": {"a": 6.078}, "sites": [["Eu", "4a", 0, 0, 0], ["Se", "4b", 0.5, 0.5, 0.5]], "relaxed_in": "r²SCAN+rVV10", "starting_structure": "a measured one from the Crystallography Open Database"}, "values": {"band_gap_in_PBEsol-1/2_in_eV": 0, "excess_of_the_least_direct_gap_over_the_band_gap_in_PBEsol-1/2_in_eV": null}, "notes_on_the_results": {"notes": ["Band gap in PBEsol-1/2, by VASP, on the structure and in the magnetic order that r²SCAN+rVV10 gave: none, or under 0.05 eV, as the valence and conduction bands touch or nearly do.", "In plain PBEsol, the valence top's projection on the atoms' orbitals is 90% Eu f. Half an electron was taken from Eu 4f.", "The radius was scanned on a coarser k-mesh, where plain PBEsol gives no gap, and its bands overlap by at least 0.38 eV. With Eu 4f's potential cut off at any of 9 radii from 0.43 to 2.81 Å, there is no gap.", "With the correction, Se 4p holds 24% of the top on that mesh, short of the quarter from which a shell is corrected. Correcting it too would give 0.58 eV there, in place of 0.00. That threshold is only a convention, and a like crystal may fall on its other side.", "With the correction, the projection is 76% Eu f and 24% Se p at the valence top, and 88% Eu d and 12% Se d at the conduction bottom.", "Band gap in r²SCAN+rVV10 itself, by our DFT code in the ground state: none, as the valence and conduction bands overlap, by at least 0.19 eV.", "Moments within atomic spheres in PBEsol-1/2: Eu 6.91 μB (r²SCAN+rVV10 has 6.83)."]}, "run_times": {"this_calculation": ["VASP, PBEsol-1/2 ground state and band-edge search, with the coarser runs that choose the correction (2 atoms, 7×7×7 k-mesh, spin-polarised): 5.5 min on 16 vCPUs (AMD EPYC)."]}}